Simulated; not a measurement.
{"formula": "CaSb2F12", "space_group": "C2", "property": "electric field gradients and quadrupole couplings", "method": {"name": "r²SCAN+rVV10", "program": "dft", "known_error": "In our tests on 74 crystals, 83 quadrupole couplings of various elements lay typically 10% from the measured ones, and within 25% four times in five, though small ones can be far off."}, "notes": ["The gradients are for atoms at rest. Vzz is the tensor's principal value of largest size. A coupling is the size of eQVzz/h, for the isotope's tabulated quadrupole moment Q (Stone, IAEA, INDC(NDS)-0833, 2021). A site's number counts its element's sites in the structure's order.", "Spin–orbit coupling is left out, which can move the gradients at and beside Sb. In our tests it moved some heavy elements' by next to nothing, and Bi's in Bi₂Se₃ by over half.", "The remaining notes are on the crystal's structure and ground state.", "The gap of a halide in r²SCAN+rVV10 is typically 25 to 35% too narrow, by our tests."], "caution": "The crystal's structure or ground state is in some doubt; see the notes after the results.", "values": {"sites": {"Ca": {"Vzz_1e21_V_per_m2": -1.04, "asymmetry": 0.13, "isotope": "43Ca", "quadrupole_coupling_size_MHz": 1.03, "highest_NQR_line_MHz": 0.22}, "Sb": {"Vzz_1e21_V_per_m2": 5.35, "asymmetry": 0.25, "Vzz_axis": "at 63° to its shortest bond (to F)", "isotope": "121Sb", "quadrupole_coupling_size_MHz": 70.2, "highest_NQR_line_MHz": 20.8}, "F1": {"Vzz_1e21_V_per_m2": 13.8, "asymmetry": 0.13}, "F2": {"Vzz_1e21_V_per_m2": 13.7, "asymmetry": 0.14}, "F3": {"Vzz_1e21_V_per_m2": 13.7, "asymmetry": 0.13}, "F4": {"Vzz_1e21_V_per_m2": 17.5, "asymmetry": 0.06}, "F5": {"Vzz_1e21_V_per_m2": 17.9, "asymmetry": 0.03}, "F6": {"Vzz_1e21_V_per_m2": 17.9, "asymmetry": 0.03}}}, "structure": {"cell": {"a": 5.096, "b": 8.77, "c": 9.594, "beta": 100.7}, "sites": [["Ca", "2a", 0, 0, 0], ["Sb", "4c", 0.0962, 0.6661, 0.2765], ["F", "4c", 0.0956, 0.5188, 0.8573], ["F", "4c", 0.0995, 0.8121, 0.8574], ["F", "4c", 0.1589, 0.1678, 0.8576], ["F", "4c", 0.1881, 0.6643, 0.6269], ["F", "4c", 0.21, 0.0076, 0.6267], ["F", "4c", 0.2154, 0.3262, 0.6263]], "relaxed_in": "r²SCAN+rVV10", "starting_structure": "a calculated one from the Open Quantum Materials Database"}, "ground_state": {"method": "r²SCAN+rVV10", "program": "dft", "energy_above_hull_meV_per_atom": 7, "magnetic_order": "none"}, "notes_on_the_results": {"notes": ["By Löwdin's projections, Sb's p orbital along the axis of Vzz holds 0.48 electrons, and the two across it 0.49 each on average. These counts move charge from anions to cations, so they compare only between sites with like neighbours, and to about 0.03 electron. In our tests an imbalance of under 0.2 electron followed the gradient poorly.", "The remaining notes are on the crystal's structure and ground state.", "The crystal's relaxation began in space group P1 with 15 atoms in the primitive cell, and ended within 0.03 Å of the higher symmetry of space group C2.", "The crystal lies 7 meV per atom above another structure of this formula, one built by analogy with a form of MnSb₂F₁₂, in space group P-1."]}, "run_times": {"this_property": ["r²SCAN+rVV10 single point with electric field gradients (15 atoms, 224 k-points): 17 s on 16 vCPUs (AMD EPYC).", "r²SCAN+rVV10 single point (15 atoms, 224 k-points): 20 s on 16 vCPUs (AMD EPYC).", "Together these used 9.9 vCPU-minutes."]}}